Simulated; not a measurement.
{"formula": "As2O3", "space_group": "P2_1", "property": "surface energy and band edges", "of": {"face": "(0 0 1)", "terminations": ["As, with O at 0.14 Å, AsO at 0.52 Å and O at 0.76 Å beneath it as cut", "As, with O at 0.13 Å, AsO at 0.54 Å and O at 0.68 Å beneath it as cut"]}, "method": {"name": "r²SCAN+rVV10 on a slab, with HSE06 for the band edges that are marked so", "program": "dft", "known_error": "In our tests on ten faces, ionisation energies were on average 0.4 eV off in HSE06 and 0.8 in r²SCAN, and up to 1.1 and 1.7 too low (MgO), and seven faces' affinities 0.3 and 0.4 eV off on average, and up to 0.9 and 1.2; the surface energy is untested."}, "notes": ["Layers, chains or molecules can stay where they began, with forces under the limit, so the outer atoms' moves are unsure.", "The cut breaks no bond between nearest neighbours.", "The slab's two sides differ, so its energy and stress are their means, and any pair of numbers is in the order of the terminations.", "The slab is bare and stoichiometric. A learned potential (PET-OMat) chose its cut, and r²SCAN+rVV10 relaxed it from the crystal's own positions, with its middle held. A reconstruction may have been missed.", "The remaining notes are on the crystal's structure and ground state.", "The gap in r²SCAN+rVV10 is typically 20 to 30% too narrow, by our tests."], "caution": "Some of these results are doubtful; see the notes after them.", "structure": {"cell": {"a": 8.213, "b": 4.505, "c": 8.839, "beta": 102.72}, "sites": [["As", "2a", 0.0805, -0.0198, 0.1238], ["As", "2a", 0.1321, 0.4247, 0.5623], ["As", "2a", 0.368, 1.116, 0.9393], ["As", "2a", 0.4197, 0.5, 0.376], ["O", "2a", 0.0462, 0.7974, 0.9373], ["O", "2a", 0.0733, 0.8062, 0.5356], ["O", "2a", 0.2182, 0.3738, 0.3923], ["O", "2a", 0.2785, 0.1236, 0.1088], ["O", "2a", 0.4601, 0.6737, 0.5658], ["O", "2a", 0.4296, 0.4973, 0.9553]], "relaxed_in": "r²SCAN+rVV10", "starting_structure": "a calculated one from the Materials Project", "slab": {"atoms": 60, "thickness_A": 25.9, "surface_cell": {"a": 4.51, "b": 8.21, "gamma": 90.0}}}, "values": {"mean_surface_energy_J_per_m2": null, "ionisation_energy_eV": [6.08, 6.11], "electron_affinity_eV": [2.58, 2.61], "ionisation_energy_hse06_eV": [6.5, 6.53], "electron_affinity_hse06_eV": [2.19, 2.23], "mean_tensile_surface_stress_averaged_over_directions_N_per_m": 0.0, "outer_atoms_move_out_from_slab_middle_A": [{"As": -0.01}, {"As": 0.0}]}, "ground_state": {"method": "r²SCAN+rVV10", "program": "dft", "energy_above_hull_meV_per_atom": 11, "magnetic_order": "none"}, "notes_on_the_results": {"notes": ["Relaxed in a learned potential, the crystal would itself distort in this face's cell. That may have lowered the surface energy by up to 0.32 J/m², so it isn't given as a value. The slab's free planes may have distorted too, so its other values are less sure.", "The remaining notes are on the crystal's structure and ground state.", "The crystal's relaxation moved far from the starting structure.", "The crystal lies 11 meV per atom above another structure of this formula, a measured one (COD 9009693) in space group P2_1/c."]}, "run_times": {"this_property": ["The learned potential PET-OMat, first guess at the structure, which DFT may not use (20 atoms): 17 s on 4 vCPUs (AMD EPYC).", "The learned potential PET-OMat, screening and relaxations of candidate slabs, 4 runs: from 2.9 min (at most 128 atoms, 1 face) to 17 min (at most 128 atoms, 14 faces) on 16 vCPUs, summing to 30 min.", "r²SCAN+rVV10 single point, 9 runs (cell with vacuum): from 24 s (40 atoms, 6 k-points) to 3.0 min (180 atoms, 5 k-points) on 16 vCPUs, summing to 9.9 min.", "r²SCAN+rVV10 single point, 4 runs: from 16 s (20 atoms, 45 k-points) to 55 s (40 atoms, 15 k-points, cell with vacuum) on 4 vCPUs (Intel Xeon 6975P-C), summing to 1.8 min.", "r²SCAN+rVV10 relaxation in a fixed cell (40 atoms, 8 k-points, cell with vacuum, 8 steps): 60 s on 4 vCPUs (AMD EPYC 9R45).", "r²SCAN+rVV10 relaxation in a fixed cell, 4 runs (cell with vacuum): from 78 s (60 atoms, 8 k-points, 4 steps) to 6.4 min (180 atoms, 4 k-points, 10 steps) on 16 vCPUs (Intel Xeon), summing to 14 min.", "r²SCAN+rVV10 relaxation in a fixed cell (120 atoms, 4 k-points, cell with vacuum, 13 steps): 11 s on one H100 GPU.", "r²SCAN+rVV10 single point with band energies, 3 runs (cell with vacuum): from 87 s (60 atoms, 15 k-points, bands at 29 k-points) to 13 min (180 atoms, 5 k-points, bands at 13 k-points) on 16 vCPUs (Intel Xeon), summing to 19 min.", "r²SCAN+rVV10 single point with band energies, 2 runs (20 atoms, bands at 1 k-point): 15 s (16 k-points) and 23 s (30 k-points) on 4 vCPUs (Intel Xeon).", "HSE06 single point with band energies (20 atoms, 16 k-points, bands at 3 k-points): 35 s on 16 vCPUs (AMD EPYC).", "HSE06 single point, 3 runs (cell with vacuum): from 2.0 min (40 atoms, 6 k-points) to 15 min (120 atoms, 3 k-points) on 16 vCPUs (Intel Xeon), summing to 21 min.", "Together these used 25 vCPU-hours and 11 s of an H100.", "These runs were for 3 cuts of its faces together."]}}